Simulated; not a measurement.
{"formula": "La3Pt2ZnIn3", "space_group": "P-62m", "property": "orbital make-up of the electronic states", "method": {"name": "r²SCAN, with Löwdin's projections of the states", "program": "our DFT code", "known_error": "In our tests on 61 crystals, our DFT code and VASP agreed within 0.05 eV on a centre and 1 point on a share nine times in ten, but another choice of orbitals often changes a share by 10 to 60% of itself, and typically moves a centre by 0.1 eV, or by 0.3 for an early metal's d and 0.7 for a metal's p."}, "notes": ["Our DFT code projects the states on free atoms' orbitals, made orthogonal by Löwdin's method, and our own script averages over energy, so counts and shares are approximate.", "A shell's centre is the mean energy of the middle 80% of its filled states, over all its element's atoms, and its marks are the means around their 10% and 90% points. Its count includes its share of the bonds, so a formally empty shell has one too.", "In our tests against measurement (in arXiv:1505.05245 and arXiv:2007.11150), r²SCAN put the d states of Zn and Cd 1.6 to 3.2 eV too high.", "Energies are from the Fermi level, and states are counted down to −12 eV, or −17 for La 5d, Zn 3d, In 5s and In 5p. A shell may have gaps between its marks, so its centre is a mean and needn't be a level. Weight in a distant band can pull a mark far out, and the centre too.", "Densities of states are of both spins, and are converged to about 5%, except beside narrow peaks and in dips. Those at the Fermi level are averaged over about 0.1 eV, so beside a steep edge they take in its tail.", "The rest of the states lies in shells that aren't named, such as most elements' outer s, or in no orbital, as between the atoms. Most metals' empty p shells aren't projected on, so their neighbours' counts and shares take in part of that weight.", "The d shell of La is wide enough to take in part of the neighbours' states, so its weight in the filled states and at the Fermi level can be too high.", "The f shell of La is empty in the free atom, so its count is mixed in from other states, and its weight in the filled states and at the Fermi level depends much on the projection.", "These states are calculated without spin–orbit coupling, which would split In 5p and Pt 5d."], "values": {"filled_shells": {"La 5d": {"electrons_per_atom": 2.2, "centre_eV": -2.49, "lower_mark_eV": -5.5, "upper_mark_eV": -0.3}, "La 4f": {"electrons_per_atom": 0.2, "centre_eV": -1.83, "lower_mark_eV": -3.8, "upper_mark_eV": -0.2}, "Pt 5d": {"electrons_per_atom": 8.9, "centre_eV": -3.24, "lower_mark_eV": -3.9, "upper_mark_eV": -2.3}, "Zn 3d": {"electrons_per_atom": 9.9, "centre_eV": -7.57, "lower_mark_eV": -7.7, "upper_mark_eV": -7.4}, "In 5s": {"electrons_per_atom": 1.2, "centre_eV": -5.51, "lower_mark_eV": -8.0, "upper_mark_eV": -1.9}, "In 5p": {"electrons_per_atom": 2.2, "centre_eV": -2.33, "lower_mark_eV": -5.9, "upper_mark_eV": -0.4}}, "states_at_the_fermi_level_per_eV_per_atom": 0.38, "mean_states_per_eV_per_atom_in_ranges_from_the_fermi_level": {"−1.5 to 0 eV": 0.56, "−0.3 to 0 eV": 0.57, "0 to 0.3 eV": 0.31, "0 to 1.5 eV": 0.55}, "shares_at_the_fermi_level_percent": {"La 5d": 42, "In 5p": 33, "Pt 5d": 7, "La 4f": 6, "In 5s": 2, "the rest": 10}, "states_at_the_fermi_level_per_eV_per_atom_of_its_element": {"La 5d": 0.48, "La 4f": 0.065, "Pt 5d": 0.13, "Zn 3d": 0.007, "In 5s": 0.028, "In 5p": 0.38}}, "structure": {"cell": {"a": 7.757, "c": 4.177}, "sites": [["La", "3f", 0.4201, 0, 0], ["Pt", "2d", "1/3", "2/3", 0.5], ["Zn", "1a", 0, 0, 0], ["In", "3g", 0.7556, 0, 0.5]], "relaxed_in": "r²SCAN", "starting_structure": "a guess, made by putting other elements into another crystal's structure, and relaxing or resizing it with learned potentials"}, "ground_state": {"method": "r²SCAN", "program": "our DFT code", "energy_above_hull_meV_per_atom": 0, "magnetic_order": "none"}, "notes_on_the_results": {"notes": ["Within 1.5 eV of the Fermi level the density of states, per eV and atom and averaged over about 0.1 eV, is highest (0.91) at the upper end of that range. Within 1.5 eV of the Fermi level it is lowest (0.27) at +0.25 eV."]}, "run_times": {"this_property": ["Our DFT code, r²SCAN single point with density of states (9 atoms, 324 k-points, 1,600-point k-mesh for the density of states): 38 s on 16 vCPUs (AMD EPYC)."]}}